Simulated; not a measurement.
{"formula": "Sr2Pd6BAs", "space_group": "R-3m", "property": "Bader charges", "method": {"name": "r²SCAN, with Bader's analysis of the density", "program": "our DFT code", "known_error": "In our tests on over 100 crystals, our DFT code's and VASP's mean charges of an element differed by 0.01 e in the median, and by about 0.3 e at most, in perchlorates, where our DFT code's match a calculation with all the electrons."}, "notes": ["A Bader charge is not an oxidation state: in a salt it's usually smaller, and in an alloy it also counts how the atoms share the space.", "Our own script averages the atoms' charges, and gives any maximum of the density on a bond between two like atoms of a non-metal or metalloid to those atoms.", "Electrons between the atoms, as in an electride, count as an atom's unless the density has a maximum there."], "values": {"mean_charges_e": {"Sr": 1.41, "Pd": -0.42, "B": 0.15, "As": -0.44}, "mean_basin_volumes_Å3": {"Sr": 18.1, "Pd": 20.4, "B": 6.5, "As": 20.2}}, "structure": {"cell": {"a": 5.909, "c": 18.382}, "sites": [["Sr", "6c", 0, 0, 0.222], ["Pd", "18h", 0.1592, 0.8408, 0.6067], ["B", "3a", 0, 0, 0], ["As", "3b", 0, 0, 0.5]], "relaxed_in": "r²SCAN", "starting_structure": "a calculated one from the Alexandria database"}, "ground_state": {"method": "r²SCAN", "program": "our DFT code", "energy_above_hull_meV_per_atom": 32, "magnetic_order": "none"}, "run_times": {"this_property": ["Our DFT code, r²SCAN single point with Bader charges (10 atoms, 675 k-points): 40 s on 4 vCPUs (AMD EPYC)."]}}